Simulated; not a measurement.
{"formula": "MnAu12Al6", "space_group": "R-3", "property": "relaxed structure and formation energy", "method": {"name": "r²SCAN", "program": "our DFT code", "known_error": "On magnetic metals in our tests, it missed measured formation enthalpies by 0.08 eV per atom and volumes by 2% on average. Its competing phases and elements may have used any of our builds. Put on one zero, their energies agreed within 0.13 meV per atom in nine of ten, but about one magnetic run in fifty ended in another state."}, "notes": ["A learned potential took the relaxation's first steps, and DFT finished it. No distortion of lower symmetry was looked for, except any that an order of spins or orbitals brings, so the crystal may be unstable against one.", "The values with spin–orbit coupling rest on a further run, with no atom moved and the spins started along c. All the others leave it out. In our tests on six compounds, our DFT code and VASP differed by 0.01 eV per atom on average in the coupling's effect on the formation energy.", "The hull is built from a list of measured and predicted phases of these elements, in the same method. Most of those were relaxed by a learned potential and then loosely by DFT, which in a few left the potential's cell as it was.", "In our tests the cohesive energies of 22 transition metals missed by 0.4 eV per atom on average, and a compound carries its elements' errors in proportion.", "The states at the Fermi level are averaged over about 0.1 eV.", "A label such as Au1 counts that element's sites, in the structure's order.", "The formation energy is relative to antiferromagnetic δ-Mn (lower in r²SCAN than its usual form), fcc Au and fcc Al.", "Our list of phases has no other structure of this formula, so none was compared.", "r²SCAN can give a metal moments that are too large, or that the real one lacks, and can choose the wrong order."], "caution": "Some of these results are doubtful; see the notes after them.", "structure": {"cell": {"a": 11.863, "c": 8.22}, "sites": [["Mn", "3a", 0, 0, 0], ["Au", "18f", 0.0514, 0.2471, 0.9257], ["Au", "18f", 0.057, 0.2011, 0.2819], ["Al", "18f", 0.0663, 0.24, 0.5895]], "relaxed_in": "r²SCAN", "before_relaxation": {"source": "a calculated one from the Alexandria database", "space_group": "R-3", "cell": {"a": 11.935, "c": 8.311}, "sites": [["Mn", "3a", 0, 0, 0], ["Au", "18f", 0.0521, 0.2469, 0.9265], ["Au", "18f", 0.0548, 0.1985, 0.2827], ["Al", "18f", 0.0636, 0.2416, 0.5882]]}}, "values": {"formation_energy_eV_per_atom": -0.297, "energy_above_hull_meV_per_atom": 49, "cohesive_energy_eV_per_atom": 3.76, "band_gap_eV": 0.0, "states_at_fermi_level_per_eV_per_atom": 0.31, "unenhanced_sommerfeld_coefficient_mJ_per_K2_per_mol_of_atoms": 0.73, "density_g_per_cm3": 12.83, "volume_Å3_per_atom": 17.57, "magnetic_order": "ferromagnetic", "kind_of_order_is_decided_in_this_method": false, "net_moment_μB_per_formula_unit": 4.52, "formation_energy_with_spin_orbit_eV_per_atom": -0.313, "band_gap_with_spin_orbit_eV": 0.0, "states_at_fermi_level_with_spin_orbit_per_eV_per_atom": 0.3, "dimensions_of_bonding": 3, "is_polar": false, "nearest_neighbours_Å": {"Au–Al": 2.56, "Mn–Au": 2.75}, "neighbours": {"Mn": "12 Au (6 at 2.75 and 6 at 3.15 Å) [distorted icosahedron]", "Au1": "3 Al (1 at 2.63, 1 at 2.68 and 1 at 2.77 Å), 1 Mn at 2.75 Å and 7 Au at 2.85 to 3.12 Å", "Au2": "5 Al (3 at 2.56 to 2.61 and 2 at 3.09 to 3.27 Å), 5 Au at 2.85 to 3.12 Å and 1 Mn at 3.15 Å", "Al": "8 Au at 2.56 to 3.27 Å and 2 Al at 2.94 Å"}, "lowest_mixture_of_other_formulas": [{"formula": "Au7Al4", "space_group": "P2_1/m", "share_of_atoms": 0.868, "formation_energy_eV_per_atom": -0.349, "structure_is_from": "our own calculations"}, {"formula": "Mn2Au3", "space_group": "I4/mmm", "share_of_atoms": 0.132, "formation_energy_eV_per_atom": -0.326, "structure_is_from": "Alexandria"}], "energy_above_that_mixture_meV_per_atom": 49}, "notes_on_the_results": {"notes": ["The magnetic order is undecided, since the lowest states are too close to rank with confidence."]}, "run_times": {"relaxation_and_ground_state": ["The learned potential PET-OMat, first guess at the structure, which DFT may not use (19 atoms): 12 s on 4 vCPUs (AMD EPYC).", "Our DFT code, r²SCAN single point (19 atoms, 3×3×3 k-mesh, spin-polarised): 10 s on 4 vCPUs (AMD EPYC).", "Our DFT code, r²SCAN single point, 9 runs (spin-polarised): from 14 s (19 atoms, 5×5×5 k-mesh, light settings) to 98 s (38 atoms, 64 k-points, light settings) on 16 vCPUs, summing to 6.6 min.", "Our DFT code, r²SCAN relaxation (19 atoms, 5×5×5 k-mesh, spin-polarised, 5 steps): 25 s on 16 vCPUs (Intel Xeon).", "Our DFT code, r²SCAN single point (38 atoms, 162 k-points, spin-polarised): 6.2 min on 32 vCPUs (AMD EPYC).", "Our DFT code, r²SCAN single point with band energies (19 atoms, 324 k-points, bands at 149 k-points, spin-polarised): 88 s on 16 vCPUs (Intel Xeon).", "Our DFT code, r²SCAN single point with density of states (19 atoms, 4×4×4 k-mesh, 8×8×8 k-mesh for the density of states, spin-polarised): 35 s on 16 vCPUs (Intel Xeon).", "Our DFT code, r²SCAN+SOC single point with density of states (19 atoms, 4×4×4 k-mesh, 8×8×8 k-mesh for the density of states): 1.9 min on 16 vCPUs (Intel Xeon).", "Together these used 6.3 vCPU-hours."]}}